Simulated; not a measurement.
{"formula": "MnAu3", "space_group": "Pmmn", "property": "magnetocrystalline anisotropy and orbital moments", "method": {"name": "r²SCAN with spin–orbit coupling, in the projected form, by second variation, summed by tetrahedra", "program": "dft", "known_error": "On 20 ferromagnetic metals in our tests, given their measured structures and orders, it had the measured easy direction for 16 and the anisotropy constant within a factor of two for 10, but another order can reverse its sign. r²SCAN has no unique form for spins that can tilt. On 60 random magnets with small cells, in the DFT code but with smearing, older PAW data and coarser k-meshes, the spin–orbit part in its multicollinear form, which we trust less, differed from the projected form's by a median of 21%, and had the other sign for 6. In the projected form, second variation came within 10% of self-consistent runs for 56 of the 58 of those that had both."}, "notes": ["The anisotropy field is 2K/M, the magnetic hardness is √(K/μ₀M²), and the bound on the energy product is for a coercivity as large as that field.", "With so heavy an element, second variation can be a third off a self-consistent result.", "The anisotropy is for 0 K, and includes the dipolar energy. We haven't tested the orbital moments against measurements.", "An element's sites are numbered as they come in the structure.", "The remaining notes are on the crystal's structure and ground state.", "A non-collinear magnetic order, of which none was calculated, may be lower.", "r²SCAN can give a metal moments that are too large, or that the real one lacks, and can choose the wrong order."], "values": {"anisotropy_constant_MJ_per_m3": 0.36, "anisotropy_energy_meV_per_magnetic_atom": 0.15, "easy_axis": "b", "hard_axis": "c", "direction_is_clear_of_the_k_point_error": true, "anisotropy_field_T": 1.2, "magnetic_hardness_parameter": 0.88, "bound_on_the_energy_product_kJ_per_m3": 117, "spin_magnetisation_T": 0.77, "orbital_moments_μB": {"spins along b": {"Mn": -0.004, "Au1": 0.015, "Au2": 0.017}, "spins along a": {"Mn": -0.001, "Au1": 0.016, "Au2": 0.018}}}, "structure": {"origin_choice": 2, "cell": {"a": 4.763, "b": 5.701, "c": 4.997}, "sites": [["Mn", "2a", 0.25, 0.25, 0.1601], ["Au", "2b", 0.25, 0.75, 0.1544], ["Au", "4e", 0.25, 0.0001, 0.6643]], "relaxed_in": "r²SCAN", "starting_structure": "a calculated one from the Open Quantum Materials Database"}, "ground_state": {"method": "r²SCAN", "program": "dft", "energy_above_hull_meV_per_atom": 9, "magnetic_order": "ferromagnetic"}, "notes_on_the_results": {"notes": ["Spin–orbit coupling is added to the collinear state by second variation. In r²SCAN the spin moments within atomic spheres are Mn 4.32, Au1 0.04, Au2 0.04 μB.", "The easiest direction is b. Spins along a cost 0.155 meV per magnetic atom more, and along c, the hardest, 0.193. The barrier between the first two is K = 0.365 MJ/m³, to within about 0.062 from the k-points and how they are summed.", "In meV per magnetic atom, the energy along a less that along b is made of +0.159 from spin–orbit coupling in second variation with smearing, −0.008 from removing the smearing and +0.003 from the dipolar fields between the atoms (without a sample's shape). Half the change in each element's spin–orbit energy is Mn −0.088, Au +0.184. That splits what two elements cause together equally between them, and would add up to the first part if second order were exact. Here the shares add up to +0.096, which is far from it, so they are at best a rough guide to which element causes the anisotropy.", "Orbital moments are means over a site's atoms, projected on orthogonalised (Löwdin) atomic orbitals, in second variation, and positive where parallel to the atom's spin.", "The dipolar part is summed over the spin density of the run without spin–orbit coupling. It leaves out each atom's field on itself, taking an atom to be all the points that lie nearest to it.", "In its projected form, r²SCAN sees the spin density only along the direction that is being tested, so a tilt of the spins away from that direction has no exchange field.", "The finest k-mesh has 10,800 points. The directions' energies are summed on it by tetrahedra, which have no smearing but converge more slowly with the k-mesh. The density, the spin and orbital moments and the elements' shares have a Gaussian smearing of 0.1 eV. The PAW data and the cutoff, of 528 eV, are the defaults of the DFT code."]}, "run_times": {"this_property": ["r²SCAN single point (8 atoms, 400 k-points, spin-polarised): 24 s on 8 vCPUs (Intel Xeon).", "NumPy and SciPy, dipolar sum over the spin density: 2 s on 8 vCPUs (Intel Xeon).", "r²SCAN single point with force-theorem magnetic anisotropy, continued from the converged state, 2 runs (8 atoms, 400 k-points, spin-polarised): 3.9 min (3,200-point k-mesh for the non-self-consistent bands) and 11 min (10,800-point k-mesh for the non-self-consistent bands) on 8 vCPUs (Intel Xeon).", "Together these used 2.0 vCPU-hours."]}}